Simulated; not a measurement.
{"formula": "Sr3PtP4", "space_group": "Immm", "property": "Bader charges", "method": {"name": "r²SCAN, with Bader's analysis of the density", "program": "our DFT code", "known_error": "In our tests on over 100 crystals, our DFT code's and VASP's mean charges of an element differed by 0.01 e in the median, and by about 0.3 e at most, in perchlorates, where our DFT code's match a calculation with all the electrons."}, "notes": ["A Bader charge is not an oxidation state: in a salt it's usually smaller, and in an alloy it also counts how the atoms share the space.", "Our own script averages the atoms' charges, and gives any maximum of the density on a bond between two like atoms of a non-metal or metalloid to those atoms.", "Electrons between the atoms, as in an electride, count as an atom's unless the density has a maximum there.", "The values leave out spin–orbit coupling."], "values": {"mean_charges_e": {"Sr": 1.42, "Pt": -0.53, "P": -0.93}, "mean_basin_volumes_Å3": {"Sr": 19.6, "Pt": 26.2, "P": 27.5}}, "structure": {"cell": {"a": 4.704, "b": 5.466, "c": 15.168}, "sites": [["Sr", "2a", 0, 0, 0], ["Sr", "4j", 0.5, 0, 0.3105], ["Pt", "2c", 0.5, 0.5, 0], ["P", "8l", 0, 0.2945, 0.3819]], "relaxed_in": "r²SCAN", "starting_structure": "a calculated one from the Alexandria database"}, "ground_state": {"method": "r²SCAN", "program": "our DFT code", "energy_above_hull_meV_per_atom": 48, "magnetic_order": "none"}, "run_times": {"this_property": ["Our DFT code, r²SCAN single point with Bader charges (8 atoms, 480 k-points): 21 s on 4 vCPUs (AMD EPYC)."]}}